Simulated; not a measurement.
{"subject": "Segregation of N as an interstitial to the coincidence interface of B20 CoSi(001) with N-terminated TiN(111)", "series": ["Guests as interstitials at the coincidence interface of B20 CoSi(001) with N-terminated TiN(111), in which the guest changes", "N as an interstitial at the interfaces of CoSi (B20), in which the other material or the faces that meet changes"], "method": "Plane-wave PAW r²SCAN, at a cutoff of 510 eV, with no spin–orbit coupling, zero-point energy or entropy. The periodic cell has 249 sites and one guest for every 1.15 nm² of the interface, 8.8 Å from its images. Its size is fixed, and its second interface, whose atoms are held, is 13.5 Å away across the CoSi. The learned potential PET-MAD proposed forms at the interface from 66 starts. r²SCAN relaxed 6 of those forms, mostly the likeliest to be lowest. The perfect crystal, in a cell of 128 sites, was searched likewise. Throughout, the perfect crystal included, the guest is an added atom. It may prefer another sort of site, which isn't compared here. A guest beside a vacancy wasn't tried, and a large one may lie lower there. Nor was it tried on the sites of the TiN or inside that, where it may lie lower. Relaxations ran to 0.015 eV/Å, looser than the program's default, on 3 k-points with a Gaussian smearing of 0.25 eV. Each energy is a single point on 24 k-points, at a smearing of 0.15 eV, with a search for lower electronic states, extrapolated to no smearing. In those the program solves a few k-points and interpolates to the rest, which isn't its default, and the search's trials take a coarser mesh. The other cells' meshes are about as dense. The other methods are such single points on r²SCAN's lowest structures, scaled to their own volume of CoSi: PBEsol (480 eV, lengths × 1.0007) and RPBE (480 eV, lengths × 1.0174). Neighbours are an element's atoms up to 1.25 times as far as its nearest. A segregation energy is a form's energy less that of the guest's lowest form in the perfect crystal, so a negative one means that the interface binds it. Whether the guest would dissolve or precipitate isn't tested.", "known_errors": "In our tests on 6 cases at interfaces, twice the area moved the lowest segregation energy by 0.04 eV on average (8% of the mean size, and at most 0.11 eV), and the change in the work of separation by 0.07 eV on average (8% of the mean size, and at most 0.18 eV). Harder searches on other potentials found a form over 0.05 eV lower, in the bulk or at the interface, in none of 20 random cases, and on the faces in 4 of 20. None of those tests had a compound wire or SiO2. An added guest in a conducting compound has many forms. ", "lab_check": "Too few measurements could be compared to pass or fail our segregation energies at interfaces. Against the only one, a loosely measured enthalpy at Al's interface with Al₂O₃, r²SCAN bound the guest too weakly, by 57% of the measured size.", "clean_interface": {"method": "r²SCAN", "surface_cells_of_wire_and_partner": [6, 15], "angle_between_their_shortest_lattice_vectors_deg": 0.0, "wire_strain_percent": 0, "partner_principal_strains_percent": [1.5, -2.4], "wire_thickness_A": 13.5, "partner_thickness_A": 8.8, "wire_atoms_in_a_full_layer": 24, "wire_atoms_added_at_the_interface": 0, "wires_outer_layers": [{"atoms": 24, "spacing_from_the_partners_first_layer_A": 2.03}], "pairs_across_the_interface": {"Co-N": {"shortest_A": 1.83, "within_2.36_A": {"pairs_per_nm2": 7.8, "mean_A": 1.98}}, "Co-Ti": {"shortest_A": 2.67, "within_3.43_A": {"pairs_per_nm2": 9.5, "mean_A": 3.05}}, "Si-N": {"shortest_A": 1.73, "within_2.18_A": {"pairs_per_nm2": 6.9, "mean_A": 1.8}}, "Si-Ti": {"shortest_A": 2.82, "within_3.25_A": {"pairs_per_nm2": 9.5, "mean_A": 3.06}}}, "work_of_separation_J_m2": 1.67, "work_of_adhesion_against_a_perfect_face_J_m2": 1.67, "work_of_parting_one_layer_within_the_wire_J_m2": 3.31, "doubts": ["Some of these results are doubtful; see the notes after them."], "found_by": "learned potentials' searches over translations and the number of the wire's formula units, with the lowest forms relaxed in r²SCAN. The orientation and termination were chosen, and the interface was kept sharp.", "notes_on_the_results": {"doubts": ["It has an electronic state 0.53 eV a cell below the one in which it was relaxed."]}}, "doubts": ["Some of these results are doubtful; see the notes after them."], "in_the_perfect_crystal": [{"form": "interstitial", "r²SCAN": {"nearest_site_of_the_clean_cell_A": 1.31, "guest_to_neighbours_A": {"Si": [1.69, 1.7], "Co": [1.8, 1.98, 2.07]}, "guest_Voronoi_volume_A3": 7.5, "largest_move_of_the_host_A": 0.4, "guest_Bader_charge_e": -2.02}}], "at_the_interface": [{"form": "interstitial, 1.3 Å from the plane", "such_places_per_nm2": 0.87, "r²SCAN": {"nearest_site_of_the_clean_cell_A": 1.46, "guest_to_neighbours_A": {"Si": [1.74, 1.74], "Co": [1.91, 2.12, 2.15]}, "guest_Voronoi_volume_A3": 8.9, "largest_move_of_the_host_A": 0.42, "guest_Bader_charge_e": -2.02, "segregation_energy_eV": -3.18}}, {"form": "interstitial, 0.5 Å from the plane", "such_places_per_nm2": 0.87, "r²SCAN": {"nearest_site_of_the_clean_cell_A": 0.88, "guest_to_neighbours_A": {"N": [1.42], "Si": [1.8, 1.86]}, "guest_Voronoi_volume_A3": 8.6, "largest_move_of_the_host_A": 1.08, "guest_Bader_charge_e": -1.42, "segregation_energy_eV": -2.7}}, {"form": "interstitial, 1.4 Å from the plane", "such_places_per_nm2": 0.87, "r²SCAN": {"nearest_site_of_the_clean_cell_A": 1.23, "guest_to_neighbours_A": {"Si": [1.73, 1.75], "Co": [1.9, 1.97, 2.04]}, "guest_Voronoi_volume_A3": 8.2, "largest_move_of_the_host_A": 0.52, "guest_Bader_charge_e": -2.0, "segregation_energy_eV": -2.48}}, {"form": "interstitial, 1.3 Å from the plane", "such_places_per_nm2": 0.87, "r²SCAN": {"nearest_site_of_the_clean_cell_A": 1.3, "guest_to_neighbours_A": {"Si": [1.73, 1.74, 1.94], "Co": [2.09, 2.35]}, "guest_Voronoi_volume_A3": 9.2, "largest_move_of_the_host_A": 0.45, "guest_Bader_charge_e": -2.23, "segregation_energy_eV": -2.33}}, {"form": "interstitial, 1.3 Å from the plane", "such_places_per_nm2": 0.87, "r²SCAN": {"nearest_site_of_the_clean_cell_A": 1.14, "guest_to_neighbours_A": {"Si": [1.72], "Co": [1.76, 1.83, 1.87]}, "guest_Voronoi_volume_A3": 8.2, "largest_move_of_the_host_A": 0.59, "guest_Bader_charge_e": -1.42, "segregation_energy_eV": -2.3}}, {"form": "interstitial, 1.4 Å from the plane", "such_places_per_nm2": 0.87, "r²SCAN": {"nearest_site_of_the_clean_cell_A": 1.18, "guest_to_neighbours_A": {"Si": [1.71, 1.81], "Co": [1.89, 1.89, 1.99]}, "guest_Voronoi_volume_A3": 8.1, "largest_move_of_the_host_A": 0.57, "guest_Bader_charge_e": -1.93, "segregation_energy_eV": -2.17}}], "lowest_form": {"segregation_energy_eV": {"r²SCAN": -3.18, "PBEsol": -2.78, "RPBE": -2.84}, "agreement": "The methods agree on the sign. In r²SCAN, PBEsol and RPBE the interface binds the guest. They span 0.40 eV, or 13% of the largest."}, "cohesion": {"method": "The cell is parted between its two materials by 13 Å of vacuum, with a dipole correction, and relaxed. The change in the work of separation is the guest's energy on the faces less that in its lowest form at the interface (Rice and Wang's measure), so a positive one strengthens it and a negative one embrittles it. This is ideal brittle parting, with no plasticity, and it matters only as far as the guest gathers there. r²SCAN relaxed 5 of the potential's forms on the faces. The two materials stay joined at the cell's second interface.", "lab_check": "This sort missed its lab check, of the sign of a guest's effect on adhesion. With the guest in the lowest form that counted on either face, r²SCAN (in some cases r²SCAN+rVV10) had the right sign in 12 of 13 cases where it lowers a measured adhesion, and in 6 of 11 where it raises one (3 of 11 before we found values on oxides' faces unsound, and stopped counting them). With the guest kept on the wire's face those were 9 of 13 and 9 of 11. Most of the measurements are loose, and a bare face can be far more reactive than a real one.", "doubts": ["Some of these results are doubtful; see the notes after them."], "with_the_guest_on_the_face_of_the_wire": {"form": "added, 0.6 Å beyond the outermost plane of the face of CoSi", "r²SCAN": {"guest_to_neighbours_A": {"Si": [1.71, 1.76], "Co": [2.05, 2.33]}, "largest_move_of_the_host_A": 0.28, "guest_Bader_charge_e": -2.04, "change_in_work_function_eV": 0.11, "segregation_energy_eV": -3.16}, "change_in_work_of_separation_eV_per_guest": {"r²SCAN": 0.02, "PBEsol": -0.02, "RPBE": 0.03}, "at_this_coverage": {"r²SCAN": {"J_m2": 0.0, "percent_of_the_clean_work": 0.2}}, "agreement": "In r²SCAN, PBEsol and RPBE the value is within 0.05 eV of zero."}, "with_the_guest_on_the_face_of_the_other_material": {"form": "added, 2.1 Å beyond the outermost plane of the face of TiN", "r²SCAN": {"guest_to_neighbours_A": {"N": [1.09]}, "largest_move_of_the_host_A": 1.07, "guest_Bader_charge_e": 0.17, "change_in_work_function_eV": -0.61, "segregation_energy_eV": -2.29}, "change_in_work_of_separation_eV_per_guest": {"r²SCAN": 0.88, "PBEsol": 0.14, "RPBE": 0.07}, "at_this_coverage": {"r²SCAN": {"J_m2": 0.12, "percent_of_the_clean_work": 7.3}}, "agreement": "The methods agree on the sign. In r²SCAN, PBEsol and RPBE it raises the work of this parting, which isn't the easiest. They span 0.81 eV, or 92% of the largest."}, "notes_on_the_results": {"doubts": ["In r²SCAN and RPBE, on the faces, the cell without the guest is magnetic, which may be an artefact."]}}, "structure": {"about": "The lowest form at the interface, relaxed in r²SCAN, in Å, from the guest outwards. The interface is normal to z.", "cell": [[8.764, 0.0, 0.0], [-4.382, 13.147, 0.0], [0.747, -0.185, 22.295]], "atoms": "N 0.00 0.00 0.00; Si 1.08 -1.21 0.64; Si -0.77 1.46 0.57; Co 0.71 -0.02 -1.78; Co 1.72 1.20 0.32; Co -1.78 -1.16 0.28; N -0.44 1.50 2.27; N 1.06 -1.08 2.33; Si -1.45 -0.15 -2.56; N -1.76 -1.06 2.20; Co 2.86 -1.05 -0.67; Si 1.54 2.08 -1.87; Co -3.03 1.27 0.45; Si 1.49 -2.37 -1.80; Ti -0.39 -0.19 3.35; Co -0.57 2.10 -2.74; Si -0.69 -3.41 0.47; Si 0.83 3.40 0.34; Co -0.58 -2.25 -2.72; N 2.50 1.48 2.15; Co -1.47 3.37 -0.44; Co 1.67 -3.39 0.36; Si -2.75 2.01 -1.76; Si -2.71 -2.35 -1.65; Si 3.74 1.28 -0.51; Co -3.61 -0.15 -1.69; Si 2.99 -0.12 -2.68; Ti 2.58 -0.15 3.19; Ti 1.11 2.43 3.13; Si 0.76 -0.94 -3.99; N -3.30 1.58 2.23; N -0.41 -3.73 2.22; Ti 1.10 -2.86 3.20; Co 1.62 1.19 -3.97; Ti -1.86 2.58 3.16; Co 2.88 3.41 -0.68; Ti -3.24 -0.12 3.16; Ti -1.86 -2.76 3.15; Co -3.01 -3.49 0.44; N 1.10 0.68 4.50; N 1.04 4.19 1.94; Co 0.71 4.34 -1.77; N 4.07 -1.08 2.18; Co 0.69 -4.48 -1.77; Si 4.75 -1.10 0.55; N 2.51 -3.65 2.16; Si 3.73 -3.19 -0.49; N -1.84 0.67 4.53; N -0.38 -1.96 4.55; Co -2.76 1.18 -3.96; Si -0.63 1.24 -4.83; N -1.86 4.27 2.08; Si -1.44 4.21 -2.62; Co -1.49 -0.98 -4.86; Co 3.88 -2.28 -2.69; Si -3.95 3.45 0.52; Co 1.62 -3.19 -3.96; Si 0.75 3.44 -4.02; Si -1.42 -4.47 -2.58; Si -3.60 -0.95 -3.97; N 2.55 -1.95 4.51; N -0.38 3.34 4.41; Si 0.81 -5.53 0.38; Co -1.42 -5.42 -0.52; Si -0.65 5.60 -0.49; Co 2.90 -0.99 -4.87; Co -2.75 -3.18 -3.93; Si -0.63 -3.14 -4.81; Ti 4.00 -2.83 3.21; Co -3.64 4.27 -1.76; Ti -0.36 1.59 5.68; N -3.29 -1.94 4.52; Co 1.77 5.62 0.53; Ti 1.11 -1.09 5.77; Co -4.90 2.10 -2.72; Si 2.96 -4.51 -2.68; Ti -0.41 5.13 3.12; N 4.01 0.66 4.49; N 2.53 3.29 4.43; Co -2.71 5.43 0.57; Co -1.49 3.38 -4.89; Ti -1.85 -1.09 5.75; Co 0.70 -0.07 -6.14; Co 2.87 -5.45 -0.67; Ti -4.78 2.40 3.23; Si 3.76 1.24 -4.83; Ti -0.44 -5.49 3.17; Si -3.61 3.42 -4.01; Ti 2.57 5.05 3.04; Ti 2.53 1.51 5.73; N -3.30 3.33 4.46; N 1.06 -4.59 4.46; N -4.70 4.03 2.08; Co 2.89 3.38 -4.89; N -1.82 -4.59 4.50; Si 0.75 -5.33 -4.00; N 1.08 -6.32 1.98; Ti 2.57 -5.37 3.14; Si 1.55 2.08 -6.22; Ti -3.30 1.56 5.68; Si 1.56 -2.31 -6.16; Ti -0.38 -3.70 5.71; Ti -3.31 5.10 3.15; Si 3.78 -3.14 -4.81; Si 1.58 6.45 -1.79; N -0.34 -0.19 6.92; N 5.46 -3.69 2.26; N -1.90 -6.41 2.10; Co 1.62 5.57 -3.97; Co -0.55 6.47 -2.72; Co 5.10 -4.51 -1.80; Ti 4.01 -1.09 5.74; Ti 1.08 4.21 5.60; Si -2.82 2.07 -6.19; Si -1.44 -0.11 -7.00; Co -3.68 -0.08 -6.12; Si -2.82 -2.33 -6.15; Si -2.82 6.38 -1.84; Ti 2.53 -3.71 5.70; Ti -1.83 4.20 5.65; N 1.09 2.43 6.86; Co -2.76 5.55 -3.98; Co -0.58 -2.25 -7.02; Co -1.49 -5.38 -4.85; Si 4.84 -5.60 0.56; Co -0.58 2.13 -7.10; Si -0.62 5.61 -4.84; N 2.55 -0.21 6.98; N 1.10 5.92 4.42; Si -4.96 5.62 -0.47; N 4.00 -4.55 4.48; N -1.83 2.48 6.88; Co 0.69 4.28 -6.17; Si 2.93 -0.12 -7.01; N 1.09 -2.86 6.97; Co 0.69 -4.47 -6.12; N -1.84 5.98 4.40; Si -5.79 4.27 -2.70; N 4.07 -6.16 2.12; N -3.31 -0.19 6.93; N -1.84 -2.80 6.96; Co 2.89 -5.39 -4.87; Co 3.80 -2.28 -7.02; Ti -1.82 0.72 8.08; Si -1.43 4.24 -7.05; Co -3.70 4.28 -6.16; Ti 5.50 -5.41 3.28; Si 5.15 -5.33 -4.00; Ti 1.12 0.57 8.35; Si -1.45 -4.52 -6.98; Ti -0.36 -1.98 8.22; Si 0.73 -0.91 -8.39; Ti -4.76 4.18 5.64; N 4.02 -2.81 6.93; N -0.36 5.06 6.84; Ti 1.09 -6.33 5.63; Co 1.60 1.21 -8.33; Co -4.93 6.49 -2.70; N -4.74 2.43 6.90; Ti 5.48 -3.69 5.70; Ti -1.83 -6.37 5.70; N -4.77 5.91 4.41; N -0.39 -5.46 6.90; Ti -0.31 3.25 8.18; Si 2.95 -4.52 -6.98; Co -2.76 1.21 -8.30; Ti 2.53 -2.02 8.23; N 2.54 5.07 6.85; Co -4.98 2.12 -7.07; Si -5.01 5.62 -4.84; Co 1.63 -3.17 -8.26; Si 1.56 6.43 -6.19; Ti 2.53 3.32 8.05; Si -3.62 -0.97 -8.28; Ti -3.26 -1.92 8.30; Co 5.08 -4.48 -6.13; N 2.53 -5.48 6.87; N -3.30 5.06 6.87; Ti 4.04 0.71 8.23; N -0.37 1.55 9.12; Si 0.70 3.44 -8.57; Co -2.76 -3.20 -8.28; Si -0.62 1.24 -9.24; Si -2.81 6.43 -6.18; Ti 4.00 -6.31 5.64; Co -1.48 -0.97 -9.22; Ti -3.25 3.29 8.22; N 1.09 -1.15 9.34; N -1.76 -0.91 9.26; Ti 1.12 -4.65 8.19; Ti -1.91 -4.53 8.21; Co -0.57 6.47 -7.07; Si -0.66 -3.08 -9.13; Co 2.88 -1.03 -9.22; Si -3.64 3.42 -8.36; N 2.58 1.67 9.27; N -3.25 1.60 9.17; Si 0.75 -5.34 -8.29; Co -1.50 3.45 -9.34; N -0.38 -3.70 9.37; Si -5.85 4.23 -7.04; Co 1.60 5.53 -8.31; Ti 4.03 -4.62 8.06; Ti 1.07 5.88 8.22; N 1.14 4.17 9.20; Ti -1.83 5.95 8.13; N 3.98 -1.11 9.40; N -1.75 4.21 9.20; N 2.62 -3.87 9.22; N 5.49 -5.45 6.87; Co -2.74 5.57 -8.30; Si 3.75 -3.15 -9.18; Co 2.72 3.34 -9.55; Si -5.08 1.30 -9.22; Co 0.70 -0.08 -10.60; Co -1.53 -5.38 -9.22; Co -4.97 6.47 -7.04; Si 1.53 -2.32 -10.47; Si -1.06 -0.33 10.83; Si -0.56 5.65 -9.31; Co -3.75 -0.12 -10.28; Co 2.88 -5.33 -9.17; Co 0.19 -2.33 10.80; Co -0.09 1.82 10.90; Si -2.90 2.02 -10.52; Si -2.80 -2.33 -10.49; N -4.79 4.17 9.13; Ti -4.73 5.95 8.19; Co 0.66 -4.39 -10.28; Si 5.13 -5.38 -8.39; N 1.07 -6.37 9.20; N -1.86 -6.31 9.17; N 5.42 -3.62 9.25; Si 2.22 1.87 11.05; Si 3.72 -0.31 10.97; Si -1.03 4.30 10.81; Co -4.14 1.83 10.80; N 4.00 -6.34 9.10; Co -3.78 4.34 -10.35; Si -0.66 -4.49 10.97; Si -5.09 5.67 -9.21; Co 0.56 4.41 -11.10; Co 4.69 -2.52 10.81; Si 3.38 -4.44 10.79; Co 5.12 -4.43 -10.44; Si -2.88 6.49 -10.48; Si -5.02 4.37 10.84; Co 0.23 -6.60 10.94; Co 4.29 -6.57 10.93; Si 6.61 -6.64 10.92"}, "notes_on_the_results": {"doubts": ["r²SCAN gives CoSi moments here that are probably that functional's error, and which have moved its values at such interfaces by up to about 30%. So the other methods are the better guide.", "In r²SCAN, at the interface, the final single point has forces of up to 0.45 eV/Å, so the form may lie somewhat lower.", "In r²SCAN and RPBE, at the interface, the cell without the guest is magnetic, which may be an artefact."]}, "run_times": ["relaxations with the learned potential PET-MAD, which propose the guest's sites, 3 runs (128 to 249 atoms): 333 to 1,386 s each on 16 vCPUs (AMD EPYC).", "r²SCAN relaxation, 2 runs (128 to 129 atoms): 131 to 230 s each on 8 vCPUs (AMD EPYC).", "r²SCAN single point, with a search for lower electronic states, in the DFT code, 12 runs (128 to 250 atoms): 32 to 436 s each on one H200.", "r²SCAN single point, with a search for lower electronic states, in the DFT code (129 atoms): 1,040 s on 16 vCPUs (AMD EPYC).", "PBEsol stresses of the perfect crystal, for its lattice, in the DFT code (8 atoms): 11 s on 16 vCPUs (AMD EPYC).", "PBEsol single point, with a search for lower electronic states, in the DFT code (129 atoms): 360 s on 16 vCPUs (AMD EPYC).", "PBEsol single point, with a search for lower electronic states, in the DFT code, 7 runs (128 to 250 atoms): 21 to 135 s each on one H200.", "RPBE stresses of the perfect crystal, for its lattice, in the DFT code (8 atoms): 11 s on 16 vCPUs (AMD EPYC).", "RPBE single point, with a search for lower electronic states, in the DFT code (129 atoms): 407 s on 16 vCPUs (AMD EPYC).", "RPBE single point, with a search for lower electronic states, in the DFT code, 2 runs (128 to 249 atoms): 24 to 195 s each on one H100.", "r²SCAN relaxation, 13 runs (249 to 250 atoms): 15 to 137 s each on one H200.", "r²SCAN relaxation, 8 runs (249 to 250 atoms): 313 to 726 s each on 16 vCPUs (AMD EPYC, Intel Xeon).", "RPBE single point, with a search for lower electronic states, in the DFT code, 5 runs (249 to 250 atoms): 55 to 125 s each on one H200.", "r²SCAN relaxation (249 atoms): 47 s on one H100."]}